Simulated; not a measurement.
{"formula": "Ca3(AsO4)2", "space_group": "C2/m", "property": "lattice thermal conductivity", "of": {"temperature_K": 300}, "method": {"name": "harmonic phonons by finite displacements in r²SCAN", "program": "Our DFT code for the forces and phonopy 4.13 for the interpolation, with our own scripts for the force constants and sums", "known_error": "In our tests of r²SCAN, 11 of 136 crystals with a measured structure had an imaginary mode, and in 7 crystals whose lowest mode was at 20i to 73i cm⁻¹, VASP's lay within 9 cm⁻¹ of it."}, "notes": ["The remaining notes are on the crystal's structure and ground state.", "The gap in r²SCAN is typically 20 to 30% too narrow, by our tests."], "caution": "Some of these results are doubtful; see the notes after them.", "values": {"conductivity_W_per_m_K": null}, "structure": {"cell": {"a": 9.881, "b": 6.742, "c": 5.748, "beta": 113.12}, "sites": [["Ca", "2a", 0, 0, 0], ["Ca", "4h", 0, 0.2731, 0.5], ["As", "4i", 0.3154, 0, 0.8696], ["O", "4i", 0.1254, 0, 0.7336], ["O", "4i", 0.3602, 0, 0.1852], ["O", "8j", 0.1302, 0.292, 0.2328]], "relaxed_in": "r²SCAN", "starting_structure": "a calculated one from the Alexandria database"}, "ground_state": {"method": "r²SCAN", "program": "our DFT code", "energy_above_hull_meV_per_atom": 54, "magnetic_order": "none"}, "notes_on_the_results": {"notes": ["No conductivity was calculated, since the Boltzmann equation needs every phonon to be real.", "There are imaginary modes at 2 of the 6 wavevectors that were calculated. The lowest calculated mode is 52i cm⁻¹ at Γ. It has 58% of its kinetic energy on Ca, 28% on O and 14% on As. Ca moves furthest. So the crystal would distort at 0 K, unless zero-point motion prevents it. Heat can make such a structure stable, which harmonic phonons can't show.", "The remaining notes are on the crystal's structure and ground state.", "The crystal lies 54 meV per atom above another structure of this formula, one from the Materials Project in space group R3."]}, "run_times": {"this_property": ["Our DFT code, r²SCAN single point, 106 runs: from 14 s (13 atoms, 4×4×4 k-mesh) to 64 s (26 atoms, 32 k-points) on 4 vCPUs (Intel Xeon), summing to 58 min.", "Our DFT code, r²SCAN DFPT permittivity and Born charges with their ground state (13 atoms, 60 k-points, further k-points of its own for the field's response): 15 s on 16 vCPUs (Intel Xeon).", "phonopy, phonon spectrum and thermal properties from given force constants (13 atoms): 9 s on 4 vCPUs (Intel Xeon).", "phonopy, phonon density of states from given force constants (13 atoms): 4 s on 4 vCPUs (Intel Xeon).", "Together these used 3.9 vCPU-hours."]}}